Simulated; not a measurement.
{"formula": "Ni15PtZn4", "space_group": "P4/mmm", "property": "orbital make-up of the electronic states", "method": {"name": "r²SCAN, with Löwdin's projections of the states", "program": "our DFT code", "known_error": "In our tests on 61 crystals, our DFT code and VASP agreed within 0.05 eV on a centre and 1 point on a share nine times in ten, but another choice of orbitals often changes a share by 10 to 60% of itself, and typically moves a centre by 0.1 eV, or by 0.3 for an early metal's d and 0.7 for a metal's p."}, "notes": ["Our DFT code projects the states on free atoms' orbitals, made orthogonal by Löwdin's method, and our own script averages over energy, so counts and shares are approximate.", "A shell's centre is the mean energy of the middle 80% of its filled states, over all its element's atoms, and its marks are the means around their 10% and 90% points. Its count includes its share of the bonds, so a formally empty shell has one too.", "In our tests against measurement (in arXiv:1505.05245 and arXiv:2007.11150), r²SCAN put the d states of Zn and Cd 1.6 to 3.2 eV too high.", "Energies are from the Fermi level, and states are counted down to −12 eV, or −17 for Zn 3d. A shell may have gaps between its marks, so its centre is a mean and needn't be a level. Weight in a distant band can pull a mark far out, and the centre too.", "Densities of states are of both spins, and are converged to about 5%, except beside narrow peaks and in dips. Those at the Fermi level are averaged over about 0.1 eV, so beside a steep edge they take in its tail.", "The rest of the states lies in shells that aren't named, such as most elements' outer s, or in no orbital, as between the atoms. Most metals' empty p shells aren't projected on, so their neighbours' counts and shares take in part of that weight.", "These states are calculated without spin–orbit coupling, which would split Pt 5d.", "The remaining notes are on the crystal's structure and ground state.", "r²SCAN can give a metal moments that are too large, or that the real one lacks, and can choose the wrong order."], "structure": {"cell": {"a": 3.564, "c": 17.606}, "sites": [["Ni", "1a", 0, 0, 0], ["Ni", "2e", 0, 0.5, 0.5], ["Ni", "2g", 0, 0, 0.2028], ["Ni", "2g", 0, 0, 0.401], ["Ni", "4i", 0, 0.5, 0.1034], ["Ni", "4i", 0, 0.5, 0.3021], ["Pt", "1c", 0.5, 0.5, 0], ["Zn", "2h", 0.5, 0.5, 0.2039], ["Zn", "2h", 0.5, 0.5, 0.4011]], "relaxed_in": "r²SCAN", "starting_structure": "a calculated one from the Alexandria database"}, "values": {"filled_shells": {"Ni 3d": {"electrons_per_atom": 8.9, "centre_eV": -1.95, "lower_mark_eV": -3.8, "upper_mark_eV": -0.6}, "Pt 5d": {"electrons_per_atom": 9.0, "centre_eV": -4.27, "lower_mark_eV": -6.0, "upper_mark_eV": -1.1}, "Zn 3d": {"electrons_per_atom": 10.0, "centre_eV": -7.31, "lower_mark_eV": -7.5, "upper_mark_eV": -6.6}}, "states_at_the_fermi_level_per_eV_per_atom": 0.78, "mean_states_per_eV_per_atom_in_ranges_from_the_fermi_level": {"−1.5 to 0 eV": 1.92, "−0.3 to 0 eV": 0.75, "0 to 0.3 eV": 0.88, "0 to 1.5 eV": 0.5}, "shares_at_the_fermi_level_percent": {"Ni 3d": 78, "Pt 5d": 5, "Zn 3d": 1, "the rest": 16}, "states_at_the_fermi_level_per_eV_per_atom_of_its_element": {"Ni 3d": 0.81, "Pt 5d": 0.78, "Zn 3d": 0.021}}, "ground_state": {"method": "r²SCAN", "program": "our DFT code", "energy_above_hull_meV_per_atom": 41, "magnetic_order": "ferromagnetic"}, "notes_on_the_results": {"notes": ["Within 1.5 eV of the Fermi level the density of states, per eV and atom and averaged over about 0.1 eV, is highest (2.70) at −0.85 eV. Within 1.5 eV of the Fermi level it is lowest (0.25) at +1.25 eV."]}, "run_times": {"this_property": ["Our DFT code, r²SCAN single point with density of states (20 atoms, 300 k-points, 1,296-point k-mesh for the density of states, spin-polarised): 2.0 min on 16 vCPUs (Intel Xeon)."]}}